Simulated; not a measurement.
{"formula": "SrCaMgAs2", "space_group": "Cmc2_1", "property": "relaxed structure and formation energy", "method": {"name": "r²SCAN+rVV10", "program": "dft", "known_error": "On compounds with a large volume per atom in our tests, it missed measured formation enthalpies by 0.06 eV per atom and volumes by 1.7% on average. Its competing phases and elements may have used any of our builds. Put on one zero, their energies agreed within 0.13 meV per atom in nine of ten, but about one magnetic run in fifty ended in another state."}, "notes": ["A learned potential took the relaxation's first steps, and DFT finished it. No distortion of lower symmetry was looked for, except any that an order of spins or orbitals brings, so the crystal may be unstable against one.", "The hull is built from a list of measured and predicted phases of these elements, in the same method. Most of those were relaxed by a learned potential and then loosely by DFT, which in a few left the potential's cell as it was.", "A label such as As1 counts that element's sites, in the structure's order.", "Our list of phases has no other structure of this formula, so none was compared.", "The gap in r²SCAN+rVV10 is typically 20 to 30% too narrow, by our tests."], "values": {"formation_energy_eV_per_atom": -1.303, "energy_above_hull_meV_per_atom": 0, "cohesive_energy_eV_per_atom": 3.72, "band_gap_eV": 1.27, "gap_is_direct": false, "least_direct_gap_eV": 1.56, "density_g_per_cm3": 3.81, "volume_Å3_per_atom": 26.28, "magnetic_order": "none", "dimensions_of_bonding": 3, "is_polar": true, "nearest_neighbours_Å": {"Mg–As": 2.61, "Ca–As": 2.93, "Sr–As": 3.14}, "neighbours": {"Sr": "6 As (5 at 3.14 to 3.25 and 1 at 3.90 Å), 3 Mg (1 at 3.63 and 2 at 3.76 Å) and 1 Ca at 3.64 Å [SrAs₆ octahedron, uneven bonds, angles 82 to 103°]", "Ca": "5 As (1 at 2.93, 2 at 3.02 and 2 at 3.04 Å) [CaAs₅ square pyramid; 1 more As at 3.83 Å]", "Mg": "4 As (2 at 2.61, 1 at 2.72 and 1 at 2.77 Å) [MgAs₄ tetrahedron, angles 95 to 114°]", "As1": "2 Mg at 2.61 Å (114° apart), 1 Ca at 2.93 Å and 4 Sr (2 at 3.14, 1 at 3.24 and 1 at 3.90 Å)", "As2": "2 Mg at 2.72 and 2.77 Å, 4 Ca (2 at 3.02 and 2 at 3.04 Å) and 2 Sr at 3.25 Å"}, "shortest_distances_of_other_pairs_Å": {"Ca–Mg": 3.25, "Ca–Ca": 3.66}, "lowest_mixture_of_other_formulas": [{"formula": "SrCa2As2", "space_group": "P-3m1", "share_of_atoms": 0.5, "formation_energy_eV_per_atom": -1.4, "structure_is_by_analogy": true}, {"formula": "SrMg2As2", "space_group": "P-3m1", "share_of_atoms": 0.5, "formation_energy_eV_per_atom": -1.161, "structure_is_from": "the Materials Project"}], "energy_above_that_mixture_meV_per_atom": -23}, "structure": {"cell": {"a": 4.376, "b": 16.999, "c": 7.066}, "sites": [["Sr", "4a", 0, 0.1994, 0], ["Ca", "4a", 0, 0.0282, 0.309], ["Mg", "4a", 0, 0.404, 0.1455], ["As", "4a", 0, 0.1695, 0.5476], ["As", "4a", 0, 0.4419, 0.519]], "relaxed_in": "r²SCAN+rVV10", "before_relaxation": {"source": "a calculated one, made by putting other elements into a structure from the Materials Project or the Crystallography Open Database and relaxing it with the learned potential PET-OMat", "space_group": "Cmc2_1", "cell": {"a": 4.413, "b": 17.119, "c": 7.182}, "sites": [["Sr", "4a", 0, 0.1997, 0], ["Ca", "4a", 0, 0.0288, 0.3176], ["Mg", "4a", 0, 0.4047, 0.1534], ["As", "4a", 0, 0.17, 0.5554], ["As", "4a", 0, 0.4413, 0.5271]]}}, "notes_on_the_results": {"notes": ["Through its 6 As, Sr shares a face with 1 Ca, edges with 6 Sr, 1 Ca and 3 Mg, and corners with 2 Sr (Sr–As–Sr 163°), 7 Ca and 6 Mg. Through its 5 As, Ca shares a face with 1 Sr, edges with 1 Sr, 4 Ca and 4 Mg, and corners with 7 Sr, 4 Ca (Ca–As–Ca 140°) and 2 Mg. Through its 4 As, Mg shares edges with 3 Sr and 4 Ca, and corners with 6 Sr, 2 Ca and 4 Mg (Mg–As–Mg 114 to 123°).", "The formation energy is relative to fcc Sr (ferromagnetic in r²SCAN+rVV10, unlike the real metal; the moments lower that metal by about 8 meV per Sr atom), fcc Ca, hcp Mg and grey As.", "The relaxed crystal is itself among the listed phases, one built by analogy with a form of BaCaMgAs₂.", "No moments survive from a start with parallel spins.", "The band gap is indirect, from Γ to the zone-boundary point k = (0, 1, 0). The least direct gap lies at a point near k = (0, 0.6, 0). Here k is in the reciprocal axes of the conventional cell."]}, "run_times": {"relaxation_and_ground_state": ["The learned potential PET-MAD, first guess at the structure, which DFT may not use (10 atoms): 12 s on 4 vCPUs (AMD EPYC).", "r²SCAN+rVV10 single point, 2 runs (10 atoms): 20 s (162 k-points) and 22 s (40 k-points, spin-polarised) on 4 vCPUs (AMD EPYC).", "r²SCAN+rVV10 relaxation (10 atoms, 40 k-points, 6 steps): 24 s on 4 vCPUs (AMD EPYC).", "r²SCAN+rVV10 single point with band energies (10 atoms, 40 k-points, bands at 63 k-points): 10 s on 16 vCPUs (AMD EPYC).", "r²SCAN+rVV10 single point with band energies, 2 runs (10 atoms, 40 k-points): 13 s (bands at 8 k-points) and 16 s (bands at 16 k-points) on 4 vCPUs (AMD EPYC).", "Together these used 9.8 vCPU-minutes."]}}